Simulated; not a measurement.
{"formula": "MgVRh", "space_group": "P4/nmm", "property": "electric field gradients and quadrupole couplings", "method": {"name": "r²SCAN", "program": "dft", "known_error": "In our tests on 74 crystals, 83 quadrupole couplings of various elements lay typically 10% from the measured ones, and within 25% four times in five, though small ones can be far off."}, "notes": ["The gradients are for atoms at rest. Vzz is the tensor's principal value of largest size. A coupling is the size of eQVzz/h, for the isotope's tabulated quadrupole moment Q (Stone, IAEA, INDC(NDS)-0833, 2021)."], "caution": "Some of these results are doubtful; see the notes after them.", "values": {"sites": {"Mg": {"Vzz_1e21_V_per_m2": 0.37, "asymmetry": 0.0, "isotope": "25Mg", "quadrupole_coupling_size_MHz": 1.78, "highest_NQR_line_MHz": 0.535}, "V": {"Vzz_1e21_V_per_m2": 0.11, "asymmetry": 0.0, "Vzz_axis": "along c", "isotope": "51V", "quadrupole_coupling_size_MHz": 0.142, "highest_NQR_line_MHz": 0.03}, "Rh": {"Vzz_1e21_V_per_m2": -3.03, "asymmetry": 0.0}}}, "structure": {"origin_choice": 2, "cell": {"a": 2.976, "c": 10.439}, "sites": [["Mg", "2c", 0.25, 0.25, 0.1203], ["V", "2c", 0.25, 0.25, 0.426], ["Rh", "2c", 0.25, 0.25, 0.7098]], "relaxed_in": "r²SCAN", "starting_structure": "a guess, made by putting other elements into another crystal's structure, and relaxing or resizing it with learned potentials"}, "ground_state": {"method": "r²SCAN", "program": "dft", "energy_above_hull_meV_per_atom": 2, "magnetic_order": "none"}, "notes_on_the_results": {"notes": ["By Löwdin's projections, V's d orbitals hold 3.91 electrons, and dxy + dx²−y² − (dxz + dyz)/2 − dz² is −0.01, with z along the axis of Vzz. These counts move charge from anions to cations, so they compare only between sites with like neighbours, and to about 0.03 electron. A positive imbalance makes Vzz more positive, but uneven p orbitals, which aren't counted, often outweigh it.", "At Mg and Rh, a coarser mesh of k-points may change the gradient by up to a quarter, or by 0.04 × 10²¹ V/m² where it is small."]}, "run_times": {"this_property": ["r²SCAN single point with electric field gradients (6 atoms, 4,232 k-points): 11 s on 16 vCPUs (AMD EPYC).", "r²SCAN single point with electric field gradients (6 atoms, 1,936 k-points): 19 s on 4 vCPUs (AMD EPYC).", "r²SCAN single point (6 atoms, 972 k-points): 13 s on 4 vCPUs (AMD EPYC).", "Together these used 5.1 vCPU-minutes."]}}